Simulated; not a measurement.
{"material": "amorphous Ti₂Y₂O₇ on Ge₇Sn", "family": "amorphous insulators on silicon, germanium and other cubic channels", "design": {"channel": "Ge7Sn", "host": "Y", "guest": "Ti", "share": 0.5, "nitrogen": 0}, "what": "one periodic stack of amorphous Ti₂Y₂O₇ and Ge₇Sn(001), with two interfaces", "formula": "Sn12Ti24Y24Ge76O100", "method": "A stack is periodic, with two abrupt interfaces on Ge₇Sn(001), and has no native oxide, interlayer, hydrogen or fixed charge. The insulator has just enough extra anions to take the electrons of the faces' cut bonds. The channel is an unstrained, ordered cell of eight atoms, and not a random alloy. The insulator was melted and quenched between the faces by the learned potential PET-MAD, with every mass set to 25 u, under restraints that keep the channel whole, its back bonds free of anions, the anions apart and the film unpolarised. Then r²SCAN relaxed it for up to about eight steps at one k-point, with the channel's inner planes held, and lined up the two sides by the potentials at their atoms. The insulator's edges are medians over 6 cells of the glass alone, which PET-MAD quenched and r²SCAN relaxed. They are from PBE0 with 1/ε∞ of exact exchange, in one snapshot of PET-MAD's zero-point and 300 K vibrations. The channel's edges are HSE06's at r²SCAN's lattice, with the valence edge raised as spin–orbit coupling raises r²SCAN's. The code is our DFT code, but for the channel's lattice and spin–orbit shift and the glass's ε∞, which are VASP's.", "check_against_measurements": {"summary": "This method failed its check, against internal photoemission from one group on 12 channels and photoemission from seven groups on silicon. Between channels, a change in the insulator's conduction edge over the channel's valence edge was 0.68 eV off (root mean square), where 0.5 was allowed and predicting no change gives 0.70. A change of insulator was 0.69 eV off for electrons, against 0.64, and 0.87 for holes, against 0.92. Without silica, both were about twice as far off as predicting no change. Against internal photoemission, the conduction edges of insulators other than silica lay 0.5 eV too low on silicon, on average, and 0.5 eV too high on germanium. Barriers for holes were 0.7 eV too high on average, and Al₂O₃'s and HfO₂'s on silicon 0.9 to 2.3 eV too high. Nine of the alloy channels weren't compared, SiGe among them. The channel's gap, which the barrier for electrons subtracts, is unchecked, as are the density, the permittivity and the bonds.", "properties": {}}, "caveats": ["The potential feels no long-range field, and it sets where the ions near the interface end up, and so the interface's dipole. Melting eight pairs again in r²SCAN moved their mean barriers by up to 0.7 eV, and the standard errors leave that out.", "A stack has a gap if r²SCAN gives it over 0.3 eV at its one k-point. The others are averaged in, and the mean is unsound if they are the majority.", "By our own rule, a cell is partly crystallised if its cations' strongest Bragg peak is over half a perfect crystal's. Glassy ones have 0.15 to 0.4 of it, and some lie between.", "The hybrid's gaps of these glasses can miss those of real films by about 2 eV either way. Silica's is 9.9 eV against a measured 8.9 (Afanas'ev and Stesmans, 2000)."], "caution": "Some of these results are doubtful; see the notes after them.", "this_stack": {"electron_barrier_ev": 2.224, "hole_barrier_ev": 2.978, "r2scan_gap_at_one_k_point_ev": 0.4}, "mean_of_all_stacks": {"electron_barrier_ev": 2.305, "hole_barrier_ev": 2.897, "percent_with_a_gap": 90.0}, "partly_crystallised": false, "strongest_bragg_peak_of_the_cations": 0.233, "mean_atom_of_the_channel_faces": {"bonds_to_insulator_anions": 2.062, "bonds_to_insulator_cations": 0.0, "bonds_along_the_face": 0.0, "share_with_under_four_bonds": 0.0}, "largest_force_left_ev_angstrom": 0.098, "quench_ps": 13.8, "structure_from_learned_potential": {"lattice_angstrom": [[11.592, 0.0, 0.0], [0.0, 11.592, 0.0], [0.0, 0.0, 31.34]], "sites_fractional": [["Ge", 0.9818, 0.9874, 0.4843], ["Ge", 0.2742, 0.2631, 0.456], ["Ge", 0.9656, 0.4774, 0.478], ["Ge", 0.2691, 0.7925, 0.4655], ["Ge", 0.5061, 0.9552, 0.4718], ["Ge", 0.7464, 0.272, 0.4709], ["Ge", 0.4707, 0.4705, 0.4696], ["Ge", 0.776, 0.7807, 0.4711], ["Ge", 0.1166, 0.3798, 0.4233], ["Sn", 0.4023, 0.1102, 0.4191], ["Ge", 0.1203, 0.8934, 0.4218], ["Sn", 0.3687, 0.6271, 0.4213], ["Ge", 0.62, 0.3819, 0.4205], ["Sn", 0.8757, 0.1216, 0.4242], ["Ge", 0.632, 0.8621, 0.4183], ["Sn", 0.8835, 0.6282, 0.4219], ["Ge", 0.0018, 0.2536, 0.3733], ["Ge", 0.2494, 0.0013, 0.3717], ["Ge", 0.0101, 0.7591, 0.3725], ["Ge", 0.2398, 0.497, 0.3725], ["Ge", 0.5097, 0.2556, 0.3705], ["Ge", 0.7458, 0.9969, 0.3726], ["Ge", 0.5031, 0.7482, 0.3712], ["Ge", 0.7473, 0.5017, 0.3728], ["Ge", 0.125, 0.125, 0.3252], ["Ge", 0.375, 0.375, 0.3252], ["Ge", 0.125, 0.625, 0.3252], ["Ge", 0.375, 0.875, 0.3252], ["Ge", 0.625, 0.125, 0.3252], ["Ge", 0.875, 0.375, 0.3252], ["Ge", 0.625, 0.625, 0.3252], ["Ge", 0.875, 0.875, 0.3252], ["Ge", 0.0041, 0.9959, 0.2805], ["Ge", 0.2459, 0.2541, 0.2805], ["Ge", 0.0041, 0.4959, 0.2805], ["Ge", 0.2459, 0.7541, 0.2805], ["Ge", 0.5041, 0.9959, 0.2805], ["Ge", 0.7459, 0.2541, 0.2805], ["Ge", 0.5041, 0.4959, 0.2805], ["Ge", 0.7459, 0.7541, 0.2805], ["Ge", 0.125, 0.375, 0.2327], ["Sn", 0.375, 0.125, 0.2327], ["Ge", 0.125, 0.875, 0.2327], ["Sn", 0.375, 0.625, 0.2327], ["Ge", 0.625, 0.375, 0.2327], ["Sn", 0.875, 0.125, 0.2327], ["Ge", 0.625, 0.875, 0.2327], ["Sn", 0.875, 0.625, 0.2327], ["Ge", 0.0041, 0.2541, 0.1849], ["Ge", 0.2459, 0.9959, 0.1849], ["Ge", 0.0041, 0.7541, 0.1849], ["Ge", 0.2459, 0.4959, 0.1849], ["Ge", 0.5041, 0.2541, 0.1849], ["Ge", 0.7459, 0.9959, 0.1849], ["Ge", 0.5041, 0.7541, 0.1849], ["Ge", 0.7459, 0.4959, 0.1849], ["Ge", 0.125, 0.125, 0.1402], ["Ge", 0.375, 0.375, 0.1402], ["Ge", 0.125, 0.625, 0.1402], ["Ge", 0.375, 0.875, 0.1402], ["Ge", 0.625, 0.125, 0.1402], ["Ge", 0.875, 0.375, 0.1402], ["Ge", 0.625, 0.625, 0.1402], ["Ge", 0.875, 0.875, 0.1402], ["Ge", 0.0064, 0.9942, 0.0933], ["Ge", 0.2515, 0.2514, 0.094], ["Ge", 0.001, 0.4973, 0.0931], ["Ge", 0.2447, 0.7585, 0.0935], ["Ge", 0.5075, 0.9926, 0.0946], ["Ge", 0.7478, 0.2568, 0.0962], ["Ge", 0.5009, 0.4957, 0.0955], ["Ge", 0.7557, 0.7507, 0.0938], ["Ge", 0.1272, 0.373, 0.0485], ["Sn", 0.3838, 0.1223, 0.0448], ["Ge", 0.1286, 0.8787, 0.0418], ["Sn", 0.3767, 0.6287, 0.0474], ["Ge", 0.6252, 0.3754, 0.0498], ["Sn", 0.8875, 0.1397, 0.0484], ["Ge", 0.6417, 0.8819, 0.0485], ["Sn", 0.8743, 0.6209, 0.0397], ["Ge", 0.038, 0.2382, 0.9968], ["Ge", 0.2399, 0.0217, 0.9918], ["Ge", 0.0251, 0.7395, 0.9925], ["Ge", 0.2233, 0.5165, 0.0023], ["Ge", 0.533, 0.2376, 0.9991], ["Ge", 0.7377, 0.0359, 0.0015], ["Ge", 0.5387, 0.7357, 0.0068], ["Ge", 0.7167, 0.5021, 0.9959], ["O", 0.7968, 0.5502, 0.7484], ["O", 0.3588, 0.5021, 0.7767], ["O", 0.0652, 0.1044, 0.7696], ["O", 0.1864, 0.733, 0.7643], ["Y", 0.4623, 0.1801, 0.8035], ["Ti", 0.3676, 0.4213, 0.5549], ["O", 0.5262, 0.2913, 0.7523], ["O", 0.4943, 0.4994, 0.5236], ["O", 0.0436, 0.8838, 0.6115], ["O", 0.5779, 0.9611, 0.5207], ["O", 0.429, 0.7398, 0.7922], ["Y", 0.7817, 0.5797, 0.5637], ["O", 0.3775, 0.1206, 0.7296], ["Ti", 0.1554, 0.2116, 0.5469], ["O", 0.5313, 0.9431, 0.8877], ["O", 0.8493, 0.3758, 0.4954], ["Ti", 0.0534, 0.6821, 0.7965], ["O", 0.053, 0.3248, 0.5467], ["O", 0.2553, 0.4665, 0.9496], ["Ti", 0.7846, 0.4993, 0.8109], ["Y", 0.9286, 0.2304, 0.7402], ["O", 0.3886, 0.1537, 0.8768], ["O", 0.287, 0.9818, 0.9377], ["O", 0.4988, 0.8112, 0.9614], ["O", 0.7968, 0.4061, 0.861], ["O", 0.8431, 0.9093, 0.495], ["Y", 0.6799, 0.005, 0.8376], ["O", 0.8042, 0.1625, 0.8876], ["Ti", 0.0088, 0.9688, 0.7363], ["Ti", 0.4556, 0.2624, 0.7014], ["Y", 0.2119, 0.4101, 0.8024], ["Ti", 0.8825, 0.5623, 0.697], ["O", 0.4643, 0.1561, 0.5513], ["O", 0.267, 0.209, 0.7944], ["O", 0.6121, 0.7394, 0.7339], ["Y", 0.1179, 0.1467, 0.8383], ["O", 0.6343, 0.2043, 0.8394], ["O", 0.4878, 0.2978, 0.9504], ["Y", 0.3609, 0.6395, 0.7293], ["O", 0.4879, 0.6871, 0.8806], ["Y", 0.2889, 0.887, 0.7823], ["Ti", 0.3833, 0.006, 0.8887], ["O", 0.3782, 0.8811, 0.4905], ["O", 0.166, 0.3094, 0.8691], ["O", 0.0003, 0.1114, 0.5242], ["O", 0.8086, 0.1122, 0.7949], ["O", 0.0788, 0.5375, 0.809], ["O", 0.058, 0.7721, 0.8461], ["O", 0.7146, 0.7387, 0.9089], ["Y", 0.3383, 0.3398, 0.9036], ["O", 0.0407, 0.0414, 0.8919], ["O", 0.1226, 0.3086, 0.7424], ["O", 0.4702, 0.6392, 0.6691], ["Ti", 0.8393, 0.34, 0.6455], ["Y", 0.0808, 0.4945, 0.5821], ["O", 0.3738, 0.3529, 0.4863], ["Ti", 0.1501, 0.7972, 0.5618], ["Y", 0.6721, 0.4062, 0.7287], ["Ti", 0.1885, 0.5792, 0.9076], ["O", 0.6392, 0.138, 0.9776], ["O", 0.2938, 0.2979, 0.6882], ["O", 0.5611, 0.8237, 0.5976], ["Ti", 0.5687, 0.7859, 0.9086], ["Ti", 0.8853, 0.0375, 0.9062], ["Y", 0.7174, 0.8959, 0.5652], ["O", 0.0066, 0.6348, 0.6593], ["Ti", 0.4681, 0.0017, 0.6909], ["O", 0.0361, 0.851, 0.6908], ["O", 0.0447, 0.9066, 0.5314], ["O", 0.9477, 0.8693, 0.7723], ["O", 0.1427, 0.1367, 0.6795], ["O", 0.2012, 0.7393, 0.5113], ["Ti", 0.9063, 0.7971, 0.6423], ["Y", 0.3554, 0.7128, 0.6198], ["O", 0.8134, 0.7179, 0.6857], ["O", 0.7755, 0.2629, 0.6974], ["O", 0.2179, 0.1726, 0.4964], ["O", 0.5451, 0.1555, 0.6767], ["O", 0.5196, 0.3542, 0.5926], ["O", 0.8336, 0.9235, 0.8732], ["Y", 0.4486, 0.9821, 0.5806], ["O", 0.1917, 0.545, 0.7082], ["Ti", 0.1027, 0.6993, 0.6996], ["Ti", 0.006, 0.0128, 0.577], ["O", 0.9877, 0.3007, 0.9508], ["O", 0.9392, 0.2331, 0.6321], ["Y", 0.6398, 0.3184, 0.9012], ["O", 0.6173, 0.6166, 0.9856], ["Ti", 0.8018, 0.2358, 0.8267], ["O", 0.7894, 0.8987, 0.6388], ["O", 0.131, 0.1079, 0.5946], ["O", 0.9689, 0.4156, 0.696], ["Y", 0.4606, 0.556, 0.834], ["Y", 0.2017, 0.9469, 0.6564], ["Ti", 0.5424, 0.8364, 0.7715], ["O", 0.6385, 0.5793, 0.6104], ["O", 0.8582, 0.0472, 0.583], ["O", 0.1475, 0.1399, 0.9783], ["O", 0.245, 0.7523, 0.6774], ["O", 0.9844, 0.6573, 0.7406], ["O", 0.1224, 0.6203, 0.9811], ["O", 0.274, 0.2787, 0.5788], ["O", 0.6144, 0.9504, 0.6917], ["O", 0.9683, 0.5561, 0.5263], ["O", 0.8292, 0.9955, 0.9594], ["Y", 0.8863, 0.7301, 0.8847], ["Y", 0.7987, 0.7485, 0.7606], ["O", 0.8998, 0.0536, 0.7097], ["O", 0.0006, 0.7985, 0.941], ["Y", 0.1415, 0.871, 0.897], ["O", 0.6367, 0.5182, 0.8049], ["O", 0.7217, 0.7247, 0.5194], ["O", 0.2378, 0.7195, 0.9122], ["O", 0.4223, 0.8908, 0.7331], ["Ti", 0.2124, 0.155, 0.7356], ["O", 0.861, 0.6446, 0.8209], ["O", 0.6989, 0.2329, 0.5243], ["O", 0.5243, 0.4028, 0.6805], ["O", 0.6802, 0.8447, 0.8027], ["O", 0.4885, 0.3883, 0.868], ["O", 0.1941, 0.979, 0.7317], ["O", 0.2811, 0.5088, 0.8656], ["O", 0.8014, 0.3475, 0.7806], ["O", 0.3856, 0.5268, 0.6022], ["O", 0.7287, 0.2611, 0.6121], ["O", 0.2733, 0.8728, 0.585], ["Ti", 0.1344, 0.406, 0.6931], ["O", 0.2384, 0.4814, 0.5409], ["O", 0.5061, 0.9972, 0.8011], ["O", 0.6204, 0.0636, 0.599], ["O", 0.1425, 0.3791, 0.6369], ["O", 0.7658, 0.4848, 0.6719], ["O", 0.4055, 0.9064, 0.6509], ["Ti", 0.5904, 0.2114, 0.5724], ["Ti", 0.2336, 0.2168, 0.6371], ["Y", 0.6271, 0.7618, 0.6613], ["O", 0.729, 0.4234, 0.9497], ["Y", 0.7357, 0.0896, 0.6586], ["O", 0.2681, 0.9593, 0.8498], ["O", 0.0321, 0.5589, 0.8992], ["O", 0.1658, 0.6697, 0.593], ["O", 0.3376, 0.1048, 0.6369], ["Ti", 0.5252, 0.4852, 0.628], ["O", 0.8589, 0.7269, 0.5942], ["Y", 0.9828, 0.3772, 0.8894], ["O", 0.8812, 0.4362, 0.5956], ["O", 0.9651, 0.2565, 0.8323], ["Y", 0.8762, 0.2502, 0.5609]]}, "structure_after_r2scan": {"lattice_angstrom": [[11.592, 0.0, 0.0], [0.0, 11.592, 0.0], [0.0, 0.0, 31.34]], "sites_fractional": [["Ge", 0.9681, 0.9914, 0.482], ["Ge", 0.2629, 0.2652, 0.4542], ["Ge", 0.959, 0.4774, 0.4746], ["Ge", 0.2527, 0.7943, 0.4622], ["Ge", 0.4905, 0.9587, 0.4678], ["Ge", 0.7354, 0.2779, 0.4675], ["Ge", 0.4593, 0.4726, 0.4669], ["Ge", 0.7645, 0.7832, 0.4697], ["Ge", 0.1096, 0.3791, 0.4214], ["Sn", 0.3926, 0.1174, 0.4178], ["Ge", 0.1091, 0.897, 0.4201], ["Sn", 0.3591, 0.6302, 0.4208], ["Ge", 0.6105, 0.3866, 0.4184], ["Sn", 0.8639, 0.1263, 0.4243], ["Ge", 0.6215, 0.8627, 0.4176], ["Sn", 0.8783, 0.633, 0.4218], ["Ge", 0.9977, 0.2505, 0.3724], ["Ge", 0.2461, 0.9989, 0.3708], ["Ge", 0.0086, 0.7582, 0.3711], ["Ge", 0.2369, 0.4957, 0.3715], ["Ge", 0.5077, 0.2549, 0.369], ["Ge", 0.7421, 0.9944, 0.372], ["Ge", 0.4994, 0.7454, 0.3702], ["Ge", 0.7458, 0.5029, 0.372], ["Ge", 0.125, 0.125, 0.3252], ["Ge", 0.375, 0.375, 0.3252], ["Ge", 0.125, 0.625, 0.3252], ["Ge", 0.375, 0.875, 0.3252], ["Ge", 0.625, 0.125, 0.3252], ["Ge", 0.875, 0.375, 0.3252], ["Ge", 0.625, 0.625, 0.3252], ["Ge", 0.875, 0.875, 0.3252], ["Ge", 0.0041, 0.9959, 0.2805], ["Ge", 0.2459, 0.2541, 0.2805], ["Ge", 0.0041, 0.4959, 0.2805], ["Ge", 0.2459, 0.7541, 0.2805], ["Ge", 0.5041, 0.9959, 0.2805], ["Ge", 0.7459, 0.2541, 0.2805], ["Ge", 0.5041, 0.4959, 0.2805], ["Ge", 0.7459, 0.7541, 0.2805], ["Ge", 0.125, 0.375, 0.2327], ["Sn", 0.375, 0.125, 0.2327], ["Ge", 0.125, 0.875, 0.2327], ["Sn", 0.375, 0.625, 0.2327], ["Ge", 0.625, 0.375, 0.2327], ["Sn", 0.875, 0.125, 0.2327], ["Ge", 0.625, 0.875, 0.2327], ["Sn", 0.875, 0.625, 0.2327], ["Ge", 0.0041, 0.2541, 0.1849], ["Ge", 0.2459, 0.9959, 0.1849], ["Ge", 0.0041, 0.7541, 0.1849], ["Ge", 0.2459, 0.4959, 0.1849], ["Ge", 0.5041, 0.2541, 0.1849], ["Ge", 0.7459, 0.9959, 0.1849], ["Ge", 0.5041, 0.7541, 0.1849], ["Ge", 0.7459, 0.4959, 0.1849], ["Ge", 0.125, 0.125, 0.1402], ["Ge", 0.375, 0.375, 0.1402], ["Ge", 0.125, 0.625, 0.1402], ["Ge", 0.375, 0.875, 0.1402], ["Ge", 0.625, 0.125, 0.1402], ["Ge", 0.875, 0.375, 0.1402], ["Ge", 0.625, 0.625, 0.1402], ["Ge", 0.875, 0.875, 0.1402], ["Ge", 0.0059, 0.9937, 0.0931], ["Ge", 0.2516, 0.2504, 0.094], ["Ge", 0.0005, 0.4964, 0.0929], ["Ge", 0.2451, 0.7571, 0.0933], ["Ge", 0.507, 0.9918, 0.0946], ["Ge", 0.7495, 0.2555, 0.0958], ["Ge", 0.5012, 0.4941, 0.0953], ["Ge", 0.7565, 0.7492, 0.0935], ["Ge", 0.1255, 0.3705, 0.0483], ["Sn", 0.3819, 0.12, 0.0437], ["Ge", 0.1264, 0.8754, 0.0409], ["Sn", 0.3756, 0.6259, 0.0463], ["Ge", 0.6239, 0.3716, 0.0493], ["Sn", 0.8853, 0.1354, 0.0467], ["Ge", 0.6386, 0.8773, 0.0484], ["Sn", 0.8717, 0.6159, 0.038], ["Ge", 0.0357, 0.2371, 0.9959], ["Ge", 0.2353, 0.0196, 0.9918], ["Ge", 0.0264, 0.7324, 0.9922], ["Ge", 0.2234, 0.5113, 0.0022], ["Ge", 0.5328, 0.2324, 0.9982], ["Ge", 0.7359, 0.028, 0.0013], ["Ge", 0.5367, 0.733, 0.0057], ["Ge", 0.7108, 0.4975, 0.995], ["O", 0.7887, 0.5443, 0.7479], ["O", 0.3551, 0.4934, 0.7754], ["O", 0.0524, 0.1002, 0.7671], ["O", 0.1776, 0.7178, 0.7621], ["Y", 0.4615, 0.1738, 0.8018], ["Ti", 0.3563, 0.4262, 0.5522], ["O", 0.5174, 0.2847, 0.7493], ["O", 0.4874, 0.4995, 0.5206], ["O", 0.0335, 0.8873, 0.6094], ["O", 0.558, 0.9592, 0.5176], ["O", 0.4199, 0.7304, 0.7923], ["Y", 0.775, 0.5774, 0.5606], ["O", 0.3668, 0.1177, 0.725], ["Ti", 0.1397, 0.2165, 0.5435], ["O", 0.5263, 0.9331, 0.8837], ["O", 0.8414, 0.3778, 0.4911], ["Ti", 0.0436, 0.661, 0.7969], ["O", 0.0398, 0.3316, 0.5428], ["O", 0.2555, 0.4578, 0.9497], ["Ti", 0.7808, 0.4913, 0.8094], ["Y", 0.9217, 0.2279, 0.7356], ["O", 0.3874, 0.1437, 0.8756], ["O", 0.2818, 0.9746, 0.9378], ["O", 0.5015, 0.8088, 0.9595], ["O", 0.795, 0.3973, 0.8593], ["O", 0.8276, 0.9156, 0.4916], ["Y", 0.6811, 0.9989, 0.835], ["O", 0.798, 0.1461, 0.8845], ["Ti", 0.9961, 0.9652, 0.7335], ["Ti", 0.4488, 0.258, 0.6972], ["Y", 0.2114, 0.3953, 0.8009], ["Ti", 0.8816, 0.5559, 0.6974], ["O", 0.4537, 0.1594, 0.5463], ["O", 0.2617, 0.1937, 0.7935], ["O", 0.6049, 0.7375, 0.7328], ["Y", 0.1112, 0.1362, 0.8372], ["O", 0.6317, 0.1993, 0.8375], ["O", 0.4871, 0.2882, 0.9486], ["Y", 0.3569, 0.6307, 0.7274], ["O", 0.4888, 0.6748, 0.8809], ["Y", 0.2757, 0.8684, 0.7827], ["Ti", 0.3796, 0.9972, 0.8889], ["O", 0.3602, 0.8881, 0.4843], ["O", 0.1643, 0.2982, 0.8674], ["O", 0.984, 0.1152, 0.522], ["O", 0.803, 0.1078, 0.7913], ["O", 0.0713, 0.5155, 0.8075], ["O", 0.0571, 0.7639, 0.843], ["O", 0.7139, 0.7306, 0.9076], ["Y", 0.3342, 0.3291, 0.9033], ["O", 0.0366, 0.0305, 0.8906], ["O", 0.1296, 0.2998, 0.739], ["O", 0.4649, 0.6355, 0.6668], ["Ti", 0.8198, 0.337, 0.6422], ["Y", 0.0662, 0.5013, 0.5805], ["O", 0.3605, 0.3573, 0.4839], ["Ti", 0.1401, 0.8007, 0.5605], ["Y", 0.6651, 0.3993, 0.7275], ["Ti", 0.1894, 0.5713, 0.9077], ["O", 0.6369, 0.1299, 0.9777], ["O", 0.298, 0.3041, 0.6772], ["O", 0.5389, 0.8214, 0.5971], ["Ti", 0.5683, 0.7789, 0.9068], ["Ti", 0.881, 0.0258, 0.9051], ["Y", 0.6952, 0.9019, 0.5616], ["O", 0.0058, 0.6261, 0.661], ["Ti", 0.4672, 0.9948, 0.6939], ["O", 0.0299, 0.845, 0.689], ["O", 0.0323, 0.9108, 0.5288], ["O", 0.9259, 0.8733, 0.7689], ["O", 0.1468, 0.1322, 0.6785], ["O", 0.1904, 0.7439, 0.5097], ["Ti", 0.9038, 0.7848, 0.6398], ["Y", 0.3527, 0.7168, 0.6174], ["O", 0.8095, 0.7133, 0.6847], ["O", 0.7637, 0.2578, 0.695], ["O", 0.2022, 0.1729, 0.4932], ["O", 0.5353, 0.1474, 0.6732], ["O", 0.5074, 0.3554, 0.59], ["O", 0.8329, 0.9123, 0.8711], ["Y", 0.4329, 0.9887, 0.5798], ["O", 0.1909, 0.5408, 0.706], ["Ti", 0.1015, 0.6969, 0.7006], ["Ti", 0.9918, 0.0154, 0.575], ["O", 0.9868, 0.2974, 0.9489], ["O", 0.9244, 0.2331, 0.6312], ["Y", 0.6358, 0.314, 0.8992], ["O", 0.6123, 0.6122, 0.9843], ["Ti", 0.7987, 0.2286, 0.8247], ["O", 0.7776, 0.8771, 0.6299], ["O", 0.1103, 0.1178, 0.5913], ["O", 0.9669, 0.4121, 0.6998], ["Y", 0.4538, 0.548, 0.8335], ["Y", 0.1944, 0.9466, 0.6555], ["Ti", 0.5357, 0.8281, 0.7728], ["O", 0.6331, 0.5773, 0.6086], ["O", 0.8433, 0.0499, 0.5824], ["O", 0.1465, 0.1393, 0.9773], ["O", 0.2401, 0.7507, 0.6763], ["O", 0.9764, 0.6534, 0.7413], ["O", 0.1276, 0.6178, 0.9792], ["O", 0.2602, 0.2856, 0.5744], ["O", 0.6141, 0.9441, 0.6886], ["O", 0.9598, 0.5556, 0.5227], ["O", 0.8231, 0.985, 0.958], ["Y", 0.8846, 0.723, 0.884], ["Y", 0.7902, 0.7408, 0.7597], ["O", 0.8941, 0.0518, 0.7038], ["O", 0.0004, 0.789, 0.94], ["Y", 0.139, 0.8624, 0.8964], ["O", 0.6325, 0.5112, 0.8053], ["O", 0.717, 0.7299, 0.5198], ["O", 0.2394, 0.7121, 0.9082], ["O", 0.4136, 0.8828, 0.7346], ["Ti", 0.2025, 0.1402, 0.7358], ["O", 0.8641, 0.6354, 0.8197], ["O", 0.6882, 0.238, 0.521], ["O", 0.5232, 0.399, 0.6779], ["O", 0.6719, 0.8291, 0.8047], ["O", 0.4815, 0.3778, 0.866], ["O", 0.1839, 0.9689, 0.7326], ["O", 0.2771, 0.4982, 0.865], ["O", 0.7986, 0.3413, 0.7787], ["O", 0.3799, 0.5325, 0.5988], ["O", 0.7147, 0.258, 0.609], ["O", 0.264, 0.8755, 0.5843], ["Ti", 0.1309, 0.4027, 0.6908], ["O", 0.2274, 0.4884, 0.5393], ["O", 0.5176, 0.996, 0.7951], ["O", 0.6085, 0.0637, 0.5946], ["O", 0.125, 0.38, 0.6345], ["O", 0.7643, 0.4809, 0.6714], ["O", 0.3935, 0.9183, 0.6528], ["Ti", 0.5776, 0.2149, 0.5684], ["Ti", 0.2268, 0.2198, 0.6318], ["Y", 0.6243, 0.7582, 0.6595], ["O", 0.722, 0.4193, 0.9482], ["Y", 0.7298, 0.0841, 0.6536], ["O", 0.2674, 0.949, 0.8492], ["O", 0.034, 0.5527, 0.8978], ["O", 0.1581, 0.6735, 0.5913], ["O", 0.3207, 0.1047, 0.624], ["Ti", 0.5166, 0.4869, 0.6263], ["O", 0.8811, 0.6971, 0.5942], ["Y", 0.9834, 0.3716, 0.8872], ["O", 0.8662, 0.431, 0.5919], ["O", 0.9611, 0.2471, 0.8321], ["Y", 0.8649, 0.2526, 0.5578]]}, "definitions": "The barrier for holes is the channel's valence edge less the insulator's, and that for electrons is the insulator's conduction edge less the channel's. By our own rule, the glass's valence edge passes over one filled level for every 20 anions, which in oxides usually puts it 0.2 to 0.7 eV under the highest, and with nitrogen can put it further. Its conduction edge passes over up to as many empty levels that are spread over fewer than ten atoms.", "notes_on_the_results": {"caveats": ["The channel has next to no gap in this calculation, and any that the real one has would lower the barrier for electrons."]}, "run_times": ["r²SCAN and HSE06 on the channel's crystal in our DFT code (8 atoms): 55 s on 16 vCPUs (Intel Xeon).", "melt, quench and vibrations of the glass with PET-MAD, 6 runs (99 atoms): 2,020 to 2,360 s each on 4 vCPUs (AMD EPYC).", "r²SCAN relaxation of the glass in our DFT code, 6 runs (99 atoms): 101 to 805 s each on 16 vCPUs (AMD EPYC, Intel Xeon).", "levels of the glass in our DFT code, once with HSE06 and twice with dielectric-dependent PBE0, 6 runs (99 atoms): 215 to 1,195 s each on 16 vCPUs (AMD EPYC, Intel Xeon).", "melt and quench of the insulator on the channel with PET-MAD, 10 runs (236 atoms): 1,114 to 2,217 s each on 16 vCPUs (AMD EPYC).", "r²SCAN relaxation of the stack in our DFT code, 10 runs (236 atoms): 266 to 1,112 s each on 16 vCPUs (AMD EPYC, Intel Xeon)."]}